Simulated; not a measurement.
{"formula": "BiS2", "space_group": "C2/m", "property": "point defect", "of": {"defect": "S vacancy", "site": ["S", "4i", 0.4229, 0, 0.4653]}, "method": {"name": "DD-RSH-CAM supercell at one k-point, with the atoms held where r²SCAN+rVV10 left them after a search in PBEsol, and corrected for its size", "program": "VASP 6.6.1, with our DFT code for the band gap and the permittivities, and pydefect 0.10.1 for the correction", "known_error": "Seven anion vacancies' levels were 0.2 eV from measured ones on average."}, "notes": ["The remaining notes are on the crystal's structure and ground state.", "Without spin–orbit coupling, the gap in r²SCAN+rVV10 of a compound of Pb, Bi or Po can be far wider than the real one, as it is in PbTe and Bi₂Te₃.", "With spin–orbit coupling a gap in r²SCAN+rVV10 is usually too narrow, so it needn't be nearer the real one than the gap without."], "structure": {"cell": {"a": 15.835, "b": 4.021, "c": 11.403, "beta": 127.46}, "sites": [["Bi", "4i", 0.1053, 0, 0.3844], ["Bi", "4i", 0.203, 0, 0.1047], ["S", "4i", 0.1565, 0, 0.8409], ["S", "4i", 0.2866, 0, 0.6509], ["S", "4i", 0.4229, 0, 0.4653], ["S", "4i", 0.4642, 0, 0.052]], "relaxed_in": "r²SCAN+rVV10", "starting_structure": "a calculated one from the Materials Project"}, "values": {"host_band_gap_eV": 1.66, "stable_charges": [0, -2], "transition_levels": [{"charges": "0/-2", "above_valence_band_eV": 1.25, "below_conduction_band_eV": 0.4}]}, "ground_state": {"method": "r²SCAN+rVV10", "program": "our DFT code", "energy_above_hull_meV_per_atom": 11, "magnetic_order": "none"}, "notes_on_the_results": {"notes": ["Charges from +2 to −2 were calculated, in a supercell of 48 atoms whose images lie 10.0 Å apart. There, at one mean-value k-point, away from Γ, VASP relaxed ten defect structures with PBEsol, and then, with r²SCAN+rVV10, the best at each charge that the defect held. A relaxation stops, often at its first step in the second functional, once it is predicted to gain under 4 meV more in the first or 8 meV in the second, and that gain is counted. One that runs out of steps may have up to 50 meV left. The size correction (after Kumagai and Oba) uses a static permittivity of 18 to 112 by axis. Of three sites it is on the one that is lowest at a charge of 0, by 0.13 and 1.08 eV in PBEsol. Its other charges were started only there, and on another site its levels may differ. Of the four sites that S has, only three were calculated.", "VASP then ran DD-RSH-CAM on three of the defect's structures and on the perfect cell, with the atoms held. Those are the states that were stable in r²SCAN or might become so, and the hybrid hasn't tested any other charge. The valence-band top is the perfect cell's highest level, moved by r²SCAN's step from its k-point to the true top, and the gap of 1.7 eV is DD-RSH-CAM's by our DFT code. These values leave out spin–orbit coupling, which narrows the ground state's gap by 0.40 eV. DD-RSH-CAM's share of exact exchange falls from 100% at short range to 8% at long range, which is the inverse of the crystal's electronic permittivity, and is half way between at 0.4 Å.", "As the Fermi level rises through the gap, the defect's charge goes from 0 to −2. (0/−2) lies 1.25 eV above the valence-band top and 0.40 eV below the conduction-band bottom. It takes more than one electron at once (negative U), and there the charge −1 lies 0.22 eV higher. No positive state was found to be stable in the gap.", "Counting from the valence-band top, the study from r²SCAN+rVV10's energies, in HSE06's gap of 1.7 eV, has (0/−2) at 1.21 eV. That puts (0/−2) 0.49 eV below HSE06's conduction-band bottom.", "At a charge of 0, its nearest S (at first 2.06 Å away) moves about 0.15 Å inwards. At a charge of −2, its nearest S (at first 2.06 Å away) moves about 0.15 Å inwards, and two Bi have formed a bond of 3.13 Å."]}, "run_times": {"this_property": ["Our DFT code, r²SCAN DFPT permittivity and Born charges with their ground state (12 atoms, 60 k-points, further k-points of its own for the field's response): 55 s on 16 vCPUs (AMD EPYC).", "Our DFT code, RPA@r²SCAN dielectric matrix at one q-point with its ground state (12 atoms, 3 k-points, 1,202 empty bands, 150 eV screening cutoff): 26 s on 16 vCPUs (AMD EPYC).", "Our DFT code, DD-RSH-CAM single point (12 atoms, 81 k-points): 2.8 min on 16 vCPUs (AMD EPYC).", "Our DFT code, DD-RSH-CAM's screened stand-in single point with band energies (12 atoms, 81 k-points, bands at 7 k-points): 4.6 min on 16 vCPUs (AMD EPYC).", "Our DFT code, r²SCAN single point, 2 runs (12 atoms): 6 s (40 k-points) and 11 s (135 k-points) on 4 vCPUs.", "Our DFT code, r²SCAN single point with band energies, 3 runs (12 atoms, 40 k-points): from 6 s (bands at 63 k-points) to 8 s (bands at 87 k-points) on 16 vCPUs (AMD EPYC), summing to 21 s.", "Our DFT code, r²SCAN single point with band energies, 2 runs (12 atoms): 9 s (81 k-points, bands at 4 k-points) and 11 s (40 k-points, bands at 26 k-points) on 4 vCPUs (AMD EPYC).", "Our DFT code, HSE06 single point with band energies (12 atoms, 81 k-points, bands at 8 k-points): 4.2 min on 16 vCPUs (AMD EPYC).", "Our DFT code, r²SCAN DFPT Γ-point phonons, permittivity and Born charges with their ground state (12 atoms, 60 k-points, further k-points of its own for the field's response): 75 s on 16 vCPUs (AMD EPYC).", "Our DFT code, r²SCAN DFPT Γ-point phonons with their ground state (12 atoms, 240 k-points): 70 s on 16 vCPUs (AMD EPYC).", "pydefect, finite-size charge corrections, 11 runs: 2 to 3 s each on 4 vCPUs (AMD EPYC), summing to 26 s.", "Its runs, timed or not, include those on the perfect crystal, and the semilocal search for the defect's structures."]}}